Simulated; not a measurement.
{"formula": "Sc6CP2S3", "space_group": "C2/m", "property": "optical response and colour of a metal", "method": {"name": "r²SCAN", "program": "dft", "known_error": "In our tests on 21 metals, its reflectance near 633 nm missed the measured one by 4 percentage points in the median, but by 19 to 28 in copper, TiN and AuAl₂, and in an earlier test by 38 in VN."}, "notes": ["The spectrum is that of independent particles, without local fields or spin–orbit coupling. The free electrons' damping isn't calculated, but taken as 0.1 eV. The transitions between bands are smeared by 0.1 eV, and their lifetimes, which would smooth peaks and dips, are left out.", "A reflectance is a flat surface's at normal incidence, and the colour is that of its mirror reflection in daylight. They and ε are means over polarisations. The film is free-standing and has that mean ε, and the sunlight is AM1.5G. The sphere is far smaller than the wavelength, and a value for a range is a mean over photon energy.", "The lowest plasmon is taken as the first energy at which ε₁ rises through zero with an ε₂ under 2, or under 5 if that zero is sharp. The strongest peak of energy loss can lie far higher."], "structure": {"cell": {"a": 16.038, "b": 3.622, "c": 7.383, "beta": 103.7}, "sites": [["Sc", "4i", 0.1483, 0, 0.0766], ["Sc", "4i", 0.1655, 0, 0.5788], ["Sc", "4i", 0.4992, 0, 0.7853], ["C", "2a", 0, 0, 0], ["P", "4i", 0.3336, 0, 0.6683], ["S", "2c", 0, 0, 0.5], ["S", "4i", 0.3324, 0, 0.1645]], "relaxed_in": "r²SCAN", "starting_structure": "a calculated one from the Alexandria database"}, "values": {"unscreened_plasma_energy_of_free_electrons_eV": 3.96, "least_unscreened_plasma_energy_over_polarisations_eV": 3.53, "polarisation_of_plasmon_and_onset": "in the direction in which the crystal conducts best", "lowest_plasmon_eV": 1.41, "interband_onset_eV": null, "width_of_clear_window_above_plasmon_eV": 0.0, "reflectance_percent": {"450 nm": 34, "550 nm": 33, "633 nm": 26, "650 nm": 25}, "permittivity_at_633_nm": {"ε1": 8.8, "ε2": 3.2}, "interband_ε2": {"0.5 eV": 8.4, "0.75 eV": 4.0, "1 eV": 2.7, "1.25 eV": 1.9, "1.5 eV": 1.6, "2 eV": 3.5, "3 eV": 8.6, "5 eV": 7.6}, "colour_CIELAB": {"L*": 63, "a*": -5, "b*": -4, "C*": 6}, "sunlight_absorbed_by_an_opaque_piece_percent": 61, "daylight_through_a_10_nm_film_percent": 50, "width_of_hyperbolic_range_eV": 0.0, "absorption_of_a_small_sphere_in_water_um2_per_um3": {"400 to 700 nm": 10, "700 to 1350 nm": 16}, "mean_interband_ε2_from_800_to_2500_nm": 3.1}, "ground_state": {"method": "r²SCAN", "program": "dft", "energy_above_hull_meV_per_atom": 23, "magnetic_order": "none"}, "notes_on_the_results": {"notes": ["The free electrons' plasma energy is 3.96 eV (4.3 along b, 4.0 at 32° from c and 3.5 at 18° from a). The plasmon is given for light polarised in the direction in which the crystal conducts best. With the transitions between bands, the lowest plasmon lies at 1.41 eV, where that polarisation's ε₁ rises through zero and ε₂, with the free electrons' part, is 1.9.", "Up to 8 eV, the mean ε₂ of the transitions between bands has a local peak of 9.0 at 2.7 eV. For light polarised in the direction in which the crystal conducts best, the ε₂ of the transitions between bands is already over 1 at 0.3 eV, the lowest energy that is looked at, so no onset is given. It is over 1 at the plasmon, so no clear window, in which it would stay under 1, opens there.", "At 633 nm, depending on the polarisation, the reflectance runs from 25 to 29%, a contrast of 4 points.", "Between 0.5 and 5 eV, a small sphere of it in water absorbs with its most prominent peak at 1.24 eV, where its cross-section for each volume is 39 μm² per μm³ and ε is −3.4 + 2.2i for the polarisation that absorbs most. The sphere's plasmon needs ε₁ near −3.5 and a small ε₂.", "From 6.05 eV to 7.44 eV, ε₁ is negative for one polarisation and positive for another, and that is the widest of several such stretches. But to count as hyperbolic it has to be larger in size than ε₂ in both, and no such range is 0.05 eV wide. Within that stretch it comes nearest at 6.55 eV, where ε is −0.78 + 6.3i at 47° from a and 0.82 + 6.6i at 33° from c."]}, "run_times": {"this_property": ["r²SCAN single point with independent-particle optics (12 atoms, 288 k-points, 142 bands, k·p interpolation between the k-points): 49 s on 16 vCPUs (AMD EPYC)."]}}